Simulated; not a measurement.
{"formula": "ScMg3Pd4", "space_group": "P4/mmm", "property": "relaxed structure and formation energy", "method": {"name": "r²SCAN", "program": "dft", "known_error": "On alloys and other crystals with few anions or none in our tests, it missed measured formation enthalpies by 0.05 eV per atom and volumes by 1.5% on average. Its competing phases and elements may have used any of our builds. Put on one zero, their energies agreed within 0.13 meV per atom in nine of ten, but about one magnetic run in fifty ended in another state."}, "notes": ["A learned potential took the relaxation's first steps, and DFT finished it. No distortion of lower symmetry was looked for, except any that an order of spins or orbitals brings, so the crystal may be unstable against one.", "The hull is built from a list of measured and predicted phases of these elements, in the same method. Most of those were relaxed by a learned potential and then loosely by DFT, which in a few left the potential's cell as it was.", "In our tests the cohesive energies of 22 transition metals missed by 0.4 eV per atom on average, and a compound carries its elements' errors in proportion.", "The states at the Fermi level are averaged over about 0.1 eV.", "A label such as Mg1 counts that element's sites, in the structure's order.", "The formation energy is relative to hcp Sc (ferromagnetic in r²SCAN, unlike the real metal; the moments lower that metal by about 40 meV per Sc atom), hcp Mg and fcc Pd (ferromagnetic in r²SCAN, unlike the real metal; the moments lower that metal by about 10 meV per Pd atom).", "Our list of phases has no other structure of this formula, so none was compared."], "structure": {"cell": {"a": 4.56, "c": 6.263}, "sites": [["Sc", "1a", 0, 0, 0], ["Mg", "1b", 0, 0, 0.5], ["Mg", "1c", 0.5, 0.5, 0], ["Mg", "1d", 0.5, 0.5, 0.5], ["Pd", "4i", 0, 0.5, 0.2536]], "relaxed_in": "r²SCAN", "before_relaxation": {"source": "a calculated one from the Alexandria database", "space_group": "P4/mmm", "cell": {"a": 4.574, "c": 6.367}, "sites": [["Sc", "1a", 0, 0, 0], ["Mg", "1b", 0, 0, 0.5], ["Mg", "1c", 0.5, 0.5, 0], ["Mg", "1d", 0.5, 0.5, 0.5], ["Pd", "4i", 0, 0.5, 0.2531]]}}, "values": {"formation_energy_eV_per_atom": -0.777, "energy_above_hull_meV_per_atom": 0, "cohesive_energy_eV_per_atom": 3.97, "band_gap_eV": 0.0, "states_at_fermi_level_per_eV_per_atom": 0.34, "unenhanced_sommerfeld_coefficient_mJ_per_K2_per_mol_of_atoms": 0.8, "density_g_per_cm3": 6.93, "volume_Å3_per_atom": 16.28, "magnetic_order": "none", "dimensions_of_bonding": 3, "is_polar": false, "nearest_neighbours_Å": {"Mg–Pd": 2.75, "Sc–Pd": 2.78}, "neighbours": {"Sc": "8 Pd at 2.78 Å and 6 Mg (2 at 3.13 and 4 at 3.22 Å)", "Mg1": "8 Pd at 2.75 Å, 2 Sc at 3.13 Å and 4 Mg at 3.22 Å", "Mg2": "8 Pd at 2.78 Å, 2 Mg at 3.13 Å and 4 Sc at 3.22 Å", "Mg3": "8 Pd at 2.75 Å and 6 Mg (2 at 3.13 and 4 at 3.22 Å)", "Pd": "6 Mg (4 at 2.75 and 2 at 2.78 Å), 2 Sc at 2.78 Å and 6 Pd (1 at 3.09, 1 at 3.18 and 4 at 3.22 Å)"}, "lowest_mixture_of_other_formulas": [{"formula": "ScMg2Pd3", "space_group": "Cmmm", "share_of_atoms": 0.75, "formation_energy_eV_per_atom": -0.795, "structure_is_from": "Alexandria"}, {"formula": "MgPd", "space_group": "Pm-3m", "share_of_atoms": 0.25, "formation_energy_eV_per_atom": -0.717, "structure_is_from": "the Materials Project"}], "energy_above_that_mixture_meV_per_atom": -1}, "notes_on_the_results": {"notes": ["The relaxed crystal is itself among the listed phases, one from Alexandria.", "No lower state came from starting with parallel spins."]}, "run_times": {"relaxation_and_ground_state": ["The learned potential PET-MAD, first guess at the structure, which DFT may not use (8 atoms): 10 s on 4 vCPUs (AMD EPYC).", "r²SCAN single point, 5 runs (8 atoms): from 8 s (64 k-points, spin-polarised) to 16 s (256 k-points, spin-polarised, light settings) on 4 vCPUs (AMD EPYC), summing to 58 s.", "r²SCAN relaxation (8 atoms, 256 k-points, 7 steps): 16 s on 4 vCPUs (AMD EPYC).", "r²SCAN relaxation (8 atoms, 640 k-points, 5 steps): 9 s on 16 vCPUs (AMD EPYC).", "r²SCAN single point with band energies (8 atoms, 360 k-points, bands at 165 k-points): 16 s on 4 vCPUs (AMD EPYC).", "Together these used 9.1 vCPU-minutes."]}}